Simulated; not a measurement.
{"formula": "Cs2In2(Te4O10)(TeO3)2", "space_group": "P-1", "property": "refractive index and optical absorption", "method": {"name": "r²SCAN by independent particles, moved to HSE06's gap, without excitons, local fields, phonons or spin–orbit coupling", "program": "dft", "known_error": "In our tests on 54 crystals with direct gaps over 1.2 eV, it missed the refractive index measured below the gap by 3% on average, while Abbe numbers were about a quarter too high, and absorption near the edge was often only half the measured."}, "notes": ["If p, d or f levels of Te form a band edge, spin–orbit coupling mixes them, which can brighten a weak or forbidden transition, though not one that parity forbids, and can shrink the spread between polarisations.", "Coordinates of k are in the reciprocal axes of the conventional cell.", "The remaining notes are on the crystal's structure and ground state.", "The gap in r²SCAN is typically 20 to 30% too narrow, by our tests."], "structure": {"cell": {"a": 5.831, "b": 7.849, "c": 11.349, "alpha": 79.27, "beta": 89.44, "gamma": 70.03}, "sites": [["Cs", "2i", 0.1743, 0.6128, 0.3385], ["In", "1a", 0, 0, 0], ["In", "1f", 0.5, 0, 0.5], ["Te", "2i", 0.0721, 0.8276, 0.6524], ["Te", "2i", 0.2191, 0.5136, 0.9206], ["Te", "2i", 0.4856, 0.0227, 0.1655], ["O", "2i", 0.1108, 0.4708, 0.1016], ["O", "2i", 0.1683, 0.222, 0.4278], ["O", "2i", 0.1724, 0.7611, 0.9194], ["O", "2i", 0.2278, 0.5778, 0.7341], ["O", "2i", 0.2413, 0.127, 0.9025], ["O", "2i", 0.2761, 0.8928, 0.1477], ["O", "2i", 0.2884, 0.8168, 0.5296], ["O", "2i", 0.4076, 0.0775, 0.6733]], "relaxed_in": "r²SCAN", "starting_structure": "a measured one from the Crystallography Open Database"}, "values": {"refractive_index_at_long_wavelengths": 1.9, "electronic_permittivity": 3.63, "refractive_index_at_589_nm": 1.95, "refractive_index_at_589_nm_by_polarisation": {"at 35° from b": 1.86, "at 33° from a": 1.98, "at 36° from c": 2.01}, "birefringence_at_long_wavelengths": 0.135, "birefringence_at_589_nm": 0.149, "abbe_number": 27, "onset_of_direct_absorption_at_1_per_μm_eV": 4.44, "onset_above_band_gap_eV": 0.08, "onset_of_direct_absorption_at_10_per_μm_eV": 4.91, "direct_absorption_at_589_nm_per_μm": 0, "efficiency_of_an_ideal_solar_cell_0.5_μm_thick_by_direct_absorption_percent": 0.0}, "ground_state": {"method": "r²SCAN", "program": "dft", "energy_above_hull_meV_per_atom": 0, "magnetic_order": "none"}, "notes_on_the_results": {"notes": ["Every transition is moved up by 0.82 eV, which makes the least direct gap 4.42 eV, as in HSE06. The band gap in HSE06 is 4.36 eV, and without phonons nothing is absorbed between the two.", "The transition across r²SCAN's least direct gap, at a point near k = (0.43, 0.62, 0.54), is weak: its Kane energy 2|p|²/m is 0.08 eV, as a mean over polarisations. The first transition at that point whose mean Kane energy is 1 eV or more lies 0.99 eV higher.", "Some polarisation reaches 1 per μm at 4.42 eV, and at 4.51 eV all of them do, a spread of 0.09 eV. The first polarisation lies at 62° from a and the last at 17° from a, 79° apart.", "Up to 11 eV, the mean ε₂, smoothed, has a peak of 4.1 at 7.3 eV.", "The onsets share the error of HSE06's gap. In our tests on crystals other than halides to which it gave 4 to 6 eV, HSE06 missed 14 measured band gaps by 0.4 eV on average, nearly always too narrow, and 28 edges of absorption by as much, either way."]}, "run_times": {"this_property": ["HSE06 single point with band energies (26 atoms, 18 k-points, bands at 9 k-points): 39 s on 16 vCPUs (AMD EPYC).", "r²SCAN single point with independent-particle optics, 2 runs (26 atoms, 40 k-points): 24 s (1 k-point for the optics, 51 empty bands) and 4.4 min (94 empty bands) on 16 vCPUs.", "Together these used 88 vCPU-minutes."]}}